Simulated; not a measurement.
{"formula": "BiO(IO3)", "space_group": "Pca2_1", "property": "relaxed structure and ground state", "method": {"name": "HSEsol", "program": "dft", "in_general": "The crystal is relaxed with density functional theory in a plane-wave PAW code, using HSEsol, a hybrid of PBEsol with a quarter of exact exchange at short range, with spin. DFT starts from a learned potential's guess (PET-MAD or PET-OMat) where that lies near the starting structure, and from the starting structure too where the guess goes far. A few collinear magnetic orders are tried wherever a moment survives, and the relaxation keeps the starting symmetry unless such an order lowers it. All this is at 0 K, for perfectly ordered crystals, without zero-point energy, spin–orbit coupling, a Hubbard U or long-range dispersion forces. Here r²SCAN relaxes each crystal first and searches its magnetic orders. HSEsol then relaxes it again on a coarser k-mesh, and its energy is corrected to the usual mesh by the change that r²SCAN shows between the two. In HSE06, where we tested it, that leaves an error of about 2 meV per atom in an insulator, and up to 20 in a metal. Where both functionals give a crystal no moments and a gap of over 0.15 eV, and r²SCAN shows that the coarser mesh displaces its structure, that is corrected in the same way.", "caveats": ["Spin–orbit coupling, which is left out, may narrow this gap. In our tests on 266 insulators with bismuth, pooled over methods from PBE and r²SCAN to hybrids and G₀W₀, it took 0.45 eV off the gap in the median, and up to 1.7.", "HSEsol keeps HSE06's screening length, which HSE06's authors chose partly by its agreement with 13 solids' measured band gaps, and this crystal may have been among them."]}, "values": {"volume_Å3_per_atom": 14.47, "density_g_per_cm3": 7.65, "formation_energy_eV_per_atom": -0.716, "band_gap_eV": 3.65, "least_direct_gap_eV": 3.93, "magnetic_order": "none"}, "structure": {"cell": {"a": 5.575, "b": 11.007, "c": 5.66}, "sites": [["Bi", "4a", 0.0191, 0.11, 0], ["I", "4a", 0.0015, 0.3681, 0.4711], ["O", "4a", 0.1232, 0.2219, 0.3786], ["O", "4a", 0.1568, 0.7025, 0.2155], ["O", "4a", 0.2373, 0.0032, 0.7324], ["O", "4a", 0.2475, 0.4322, 0.1322]], "relaxed_in": "HSEsol", "starting_structure": "a measured one from the Crystallography Open Database", "before_relaxation": {"space_group": "Pca2_1", "cell": {"a": 5.658, "b": 11.039, "c": 5.748}, "sites": [["Bi", "4a", 0.0209, 0.1104, 0], ["I", "4a", 0.0023, 0.3671, 0.4755], ["O", "4a", 0.1206, 0.2196, 0.3801], ["O", "4a", 0.152, 0.7021, 0.2179], ["O", "4a", 0.2336, 0.0032, 0.7279], ["O", "4a", 0.2474, 0.4328, 0.1276]]}}, "measured": ["Measured at an unlisted temperature: a = 5.658 Å, b = 11.039 Å and c = 5.748 Å (Nguyen et al., Journal of the American Chemical Society, 2011; COD 4106584). The relaxed volume is 3.3% smaller. In the measured cell, the relaxed fractional coordinates put every atom within 0.04 Å of its measured place."], "notes_on_the_results": {"notes": ["Relaxed BiO(IO₃): space group Pca2_1, 24 atoms in the primitive cell, 14.47 Å³ per atom, 7.65 g/cm³", "Neighbours: Bi has 7 O at 2.23 to 2.80 Å [1 more O at 3.14 Å]. I has 5 O (3 at 1.81 to 1.82 and 2 at 2.46 to 2.53 Å) [IO₃ trigonal pyramid]. O1 has 1 I at 1.82 Å and 2 Bi at 2.44 and 2.54 Å. O2 has 1 I at 1.82 Å and 1 Bi at 2.80 Å (I–O–Bi 126°). O3 has 4 Bi at 2.23 to 2.51 Å. O4 has 2 I at 1.81 and 2.46 Å (135° apart). The shortest Bi–Bi distance is 3.69 Å.", "The strongest bonds, judged by their lengths, form layers, and the shortest contact between those is I–O at 2.76 Å.", "Formation energy: −0.716 eV per atom, from rhombohedral Bi (space group R-3m), solid I₂ (space group Cmce) and O₂ molecules.", "Magnetism: no moments.", "r²SCAN had relaxed the crystal to 15.07 Å³ per atom.", "Band gap (HSEsol): 3.65 eV, indirect, from a point near k = (0.44, 0.11, 0) to the zone-boundary point k = (0, 0.5, 0). The least direct gap is 3.93 eV, at a point near k = (0.06, 0.5, 0). Spin–orbit coupling, which is left out, may narrow this gap. In our tests on 266 insulators with bismuth, pooled over methods from PBE and r²SCAN to hybrids and G₀W₀, it took 0.45 eV off the gap in the median, and up to 1.7. On this structure r²SCAN's gap is 2.97 eV, and its least direct gap is 3.24 eV. Here k is in the reciprocal axes of the conventional cell."]}, "run_times": {"this_calculation": ["r²SCAN single point, 2 runs (24 atoms): 8 s (18 k-points) and 30 s (24 k-points, spin-polarised) on 4 vCPUs (AMD EPYC).", "r²SCAN single point (24 atoms, 120 k-points): 11 s on 16 vCPUs (AMD EPYC).", "r²SCAN relaxation, 2 runs (24 atoms): 18 s (24 k-points, 11 steps) and 19 s (100 k-points, 2 steps) on 16 vCPUs.", "HSEsol relaxation (24 atoms, 18 k-points, 8 steps): 9.3 min on 16 vCPUs (Intel Xeon).", "r²SCAN single point with band energies, 3 runs (24 atoms, 24 k-points): from 16 s (bands at 50 k-points) to 20 s (bands at 58 k-points) on 16 vCPUs, summing to 53 s.", "HSEsol single point with band energies (24 atoms, 24 k-points, bands at 4 k-points): 1.8 min on 16 vCPUs (AMD EPYC).", "Together these used 3.5 vCPU-hours."]}}